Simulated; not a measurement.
{"formula": "C18H54B2P2Si4", "space_group": "P-1", "property": "electric field gradients and quadrupole couplings", "method": {"name": "r²SCAN+rVV10", "program": "dft", "known_error": "In our tests on 74 crystals, 83 quadrupole couplings of various elements lay typically 10% from the measured ones, and within 25% four times in five, though small ones can be far off."}, "notes": ["The gradients are for atoms at rest. Vzz is the tensor's principal value of largest size. A coupling is the size of eQVzz/h, for the isotope's tabulated quadrupole moment Q (Stone, IAEA, INDC(NDS)-0833, 2021). A site's number counts its element's sites in the structure's order.", "Our tests had no ²H. Where water or a CH₃, NH₃ or NH₄ group turns, a measured coupling is an average, and can be far smaller.", "The remaining notes are on the crystal's structure and ground state.", "In a crystal of molecules, the gap in r²SCAN+rVV10 was typically 35 to 45% narrower than by G₀W₀ in our tests."], "structure": {"cell": {"a": 6.477, "b": 8.566, "c": 12.975, "alpha": 82.28, "beta": 84.52, "gamma": 78.19}, "sites": [["Si", "2i", 0.1241, 0.4683, 0.1639], ["Si", "2i", 0.2855, 0.0853, 0.2003], ["B", "2i", 0.3857, 0.752, 0.6426], ["C", "2i", 0.0214, 0.4257, 0.0411], ["C", "2i", 0.0775, 0.0231, 0.1335], ["C", "2i", 0.083, 0.3727, 0.7785], ["C", "2i", 0.171, 0.2784, 0.2609], ["C", "2i", 0.1989, 0.1733, 0.4818], ["C", "2i", 0.2327, 0.4934, 0.4118], ["C", "2i", 0.3738, 0.5469, 0.1275], ["C", "2i", 0.3691, 0.9106, 0.301], ["C", "2i", 0.483, 0.8842, 0.8926], ["P", "2i", 0.3117, 0.2928, 0.3729], ["H", "2i", 0.0158, 0.2968, 0.7351], ["H", "2i", 0.0572, 0.9921, 0.8113], ["H", "2i", 0.0103, 0.2662, 0.2925], ["H", "2i", 0.0184, 0.1052, 0.0665], ["H", "2i", 0.0265, 0.2007, 0.4823], ["H", "2i", 0.0616, 0.5321, 0.4175], ["H", "2i", 0.1235, 0.6219, 0.9371], ["H", "2i", 0.1347, 0.3293, 0.0076], ["H", "2i", 0.143, 0.9064, 0.1062], ["H", "2i", 0.1682, 0.2932, 0.8404], ["H", "2i", 0.199, 0.4268, 0.7266], ["H", "2i", 0.2473, 0.2027, 0.554], ["H", "2i", 0.2547, 0.0452, 0.478], ["H", "2i", 0.2334, 0.8799, 0.3506], ["H", "2i", 0.2935, 0.4917, 0.4877], ["H", "2i", 0.3025, 0.5793, 0.357], ["H", "2i", 0.3426, 0.6552, 0.0718], ["H", "2i", 0.3164, 0.8873, 0.6629], ["H", "2i", 0.3344, 0.7297, 0.5587], ["H", "2i", 0.3409, 0.652, 0.7121], ["H", "2i", 0.3761, 0.8273, 0.857], ["H", "2i", 0.4394, 0.5778, 0.1947], ["H", "2i", 0.3934, 0.9988, 0.9148], ["H", "2i", 0.44, 0.8071, 0.2597], ["H", "2i", 0.4673, 0.1912, 0.0358], ["H", "2i", 0.496, 0.4593, 0.0914], ["H", "2i", 0.4861, 0.9291, 0.3507]], "relaxed_in": "r²SCAN+rVV10", "starting_structure": "a measured one from the Crystallography Open Database"}, "values": {"sites": {"Si1": {"Vzz_1e21_V_per_m2": 1.77, "asymmetry": 0.13}, "Si2": {"Vzz_1e21_V_per_m2": 1.89, "asymmetry": 0.35}, "B": {"Vzz_1e21_V_per_m2": 0.99, "asymmetry": 0.17, "Vzz_axis": "towards a neighbouring P", "isotope": "11B", "quadrupole_coupling_size_MHz": 0.971, "highest_NQR_line_MHz": 0.488}, "C1": {"Vzz_1e21_V_per_m2": -1.34, "asymmetry": 0.63}, "C2": {"Vzz_1e21_V_per_m2": -1.07, "asymmetry": 0.23}, "C3": {"Vzz_1e21_V_per_m2": -0.92, "asymmetry": 0.14}, "C4": {"Vzz_1e21_V_per_m2": 1.5, "asymmetry": 0.44}, "C5": {"Vzz_1e21_V_per_m2": 0.75, "asymmetry": 0.44}, "C6": {"Vzz_1e21_V_per_m2": 0.5, "asymmetry": 0.07}, "C7": {"Vzz_1e21_V_per_m2": -1.05, "asymmetry": 0.12}, "C8": {"Vzz_1e21_V_per_m2": -1.08, "asymmetry": 0.33}, "C9": {"Vzz_1e21_V_per_m2": -1.09, "asymmetry": 0.28}, "P": {"Vzz_1e21_V_per_m2": -8.15, "asymmetry": 0.05}, "H1": {"Vzz_1e21_V_per_m2": 2.89, "asymmetry": 0.03, "isotope": "2H", "quadrupole_coupling_size_MHz": 0.2, "highest_NQR_line_MHz": 0.151}, "H2": {"Vzz_1e21_V_per_m2": 2.84, "asymmetry": 0.03, "isotope": "2H", "quadrupole_coupling_size_MHz": 0.196, "highest_NQR_line_MHz": 0.149}, "H3": {"Vzz_1e21_V_per_m2": 2.62, "asymmetry": 0.04, "isotope": "2H", "quadrupole_coupling_size_MHz": 0.181, "highest_NQR_line_MHz": 0.138}, "H4": {"Vzz_1e21_V_per_m2": 2.92, "asymmetry": 0.03, "isotope": "2H", "quadrupole_coupling_size_MHz": 0.202, "highest_NQR_line_MHz": 0.153}, "H5": {"Vzz_1e21_V_per_m2": 2.75, "asymmetry": 0.01, "isotope": "2H", "quadrupole_coupling_size_MHz": 0.19, "highest_NQR_line_MHz": 0.143}, "H6": {"Vzz_1e21_V_per_m2": 2.87, "asymmetry": 0.01, "isotope": "2H", "quadrupole_coupling_size_MHz": 0.198, "highest_NQR_line_MHz": 0.149}, "H7": {"Vzz_1e21_V_per_m2": 2.77, "asymmetry": 0.05, "isotope": "2H", "quadrupole_coupling_size_MHz": 0.191, "highest_NQR_line_MHz": 0.146}, "H8": {"Vzz_1e21_V_per_m2": 2.82, "asymmetry": 0.05, "isotope": "2H", "quadrupole_coupling_size_MHz": 0.195, "highest_NQR_line_MHz": 0.148}, "H9": {"Vzz_1e21_V_per_m2": 2.87, "asymmetry": 0.02, "isotope": "2H", "quadrupole_coupling_size_MHz": 0.198, "highest_NQR_line_MHz": 0.15}, "H10": {"Vzz_1e21_V_per_m2": 2.87, "asymmetry": 0.02, "isotope": "2H", "quadrupole_coupling_size_MHz": 0.199, "highest_NQR_line_MHz": 0.15}, "H11": {"Vzz_1e21_V_per_m2": 2.82, "asymmetry": 0.03, "isotope": "2H", "quadrupole_coupling_size_MHz": 0.195, "highest_NQR_line_MHz": 0.148}, "H12": {"Vzz_1e21_V_per_m2": 2.82, "asymmetry": 0.01, "isotope": "2H", "quadrupole_coupling_size_MHz": 0.195, "highest_NQR_line_MHz": 0.147}, "H13": {"Vzz_1e21_V_per_m2": 2.83, "asymmetry": 0.01, "isotope": "2H", "quadrupole_coupling_size_MHz": 0.195, "highest_NQR_line_MHz": 0.147}, "H14": {"Vzz_1e21_V_per_m2": 2.86, "asymmetry": 0.04, "isotope": "2H", "quadrupole_coupling_size_MHz": 0.197, "highest_NQR_line_MHz": 0.15}, "H15": {"Vzz_1e21_V_per_m2": 2.79, "asymmetry": 0.0, "isotope": "2H", "quadrupole_coupling_size_MHz": 0.193, "highest_NQR_line_MHz": 0.145}, "H16": {"Vzz_1e21_V_per_m2": 2.86, "asymmetry": 0.0, "isotope": "2H", "quadrupole_coupling_size_MHz": 0.197, "highest_NQR_line_MHz": 0.148}, "H17": {"Vzz_1e21_V_per_m2": 2.86, "asymmetry": 0.03, "isotope": "2H", "quadrupole_coupling_size_MHz": 0.198, "highest_NQR_line_MHz": 0.15}, "H18": {"Vzz_1e21_V_per_m2": 1.93, "asymmetry": 0.02, "isotope": "2H", "quadrupole_coupling_size_MHz": 0.133, "highest_NQR_line_MHz": 0.101}, "H19": {"Vzz_1e21_V_per_m2": 1.86, "asymmetry": 0.03, "isotope": "2H", "quadrupole_coupling_size_MHz": 0.129, "highest_NQR_line_MHz": 0.097}, "H20": {"Vzz_1e21_V_per_m2": 1.89, "asymmetry": 0.03, "isotope": "2H", "quadrupole_coupling_size_MHz": 0.13, "highest_NQR_line_MHz": 0.099}, "H21": {"Vzz_1e21_V_per_m2": 2.84, "asymmetry": 0.04, "isotope": "2H", "quadrupole_coupling_size_MHz": 0.196, "highest_NQR_line_MHz": 0.149}, "H22": {"Vzz_1e21_V_per_m2": 2.91, "asymmetry": 0.02, "isotope": "2H", "quadrupole_coupling_size_MHz": 0.201, "highest_NQR_line_MHz": 0.152}, "H23": {"Vzz_1e21_V_per_m2": 2.88, "asymmetry": 0.03, "isotope": "2H", "quadrupole_coupling_size_MHz": 0.199, "highest_NQR_line_MHz": 0.151}, "H24": {"Vzz_1e21_V_per_m2": 2.86, "asymmetry": 0.02, "isotope": "2H", "quadrupole_coupling_size_MHz": 0.198, "highest_NQR_line_MHz": 0.149}, "H25": {"Vzz_1e21_V_per_m2": 2.88, "asymmetry": 0.03, "isotope": "2H", "quadrupole_coupling_size_MHz": 0.199, "highest_NQR_line_MHz": 0.151}, "H26": {"Vzz_1e21_V_per_m2": 2.9, "asymmetry": 0.03, "isotope": "2H", "quadrupole_coupling_size_MHz": 0.2, "highest_NQR_line_MHz": 0.151}, "H27": {"Vzz_1e21_V_per_m2": 2.89, "asymmetry": 0.04, "isotope": "2H", "quadrupole_coupling_size_MHz": 0.2, "highest_NQR_line_MHz": 0.152}}}, "ground_state": {"method": "r²SCAN+rVV10", "program": "dft", "energy_above_hull_meV_per_atom": 65, "magnetic_order": "none"}, "notes_on_the_results": {"notes": ["By Löwdin's projections, B's p orbital along the axis of Vzz holds 0.84 electrons, and the two across it 1.00 each on average. These counts move charge from anions to cations, so they compare only between sites with like neighbours, and to about 0.03 electron. In our tests an imbalance of under 0.2 electron followed the gradient poorly.", "The remaining notes are on the crystal's structure and ground state.", "Its volume ends 7% smaller than in the measured structure from which it began. The calculation leaves out thermal and zero-point expansion."]}, "run_times": {"this_property": ["r²SCAN+rVV10 single point with electric field gradients (80 atoms, 72 k-points): 13 s on 16 vCPUs (AMD EPYC).", "r²SCAN+rVV10 single point (80 atoms, 72 k-points): 27 s on 16 vCPUs (AMD EPYC).", "Together these used 11 vCPU-minutes."]}}